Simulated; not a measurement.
{"formula": "MgZnTe2", "space_group": "I-42d", "property": "electronic permittivity and Born charges", "method": {"name": "HSE06 perturbation theory, with the ions held, on the structure from r²SCAN+rVV10", "program": "dft", "known_error": "In our tests of HSE06 on 19 crystals without moments, the electronic permittivity was typically 2% from the measured one, and at worst 35% too low."}, "notes": ["Those differ slightly, which adds to the error of any difference between the runs, and can by itself fail a check.", "The indices and the reflectance, at normal incidence, hold well below the gap and above the vibrations, and the polarisability is by Clausius and Mossotti's relation. A single permittivity is a mean over directions, and the single index and the reflectance follow from the mean electronic permittivity. The principal indices are listed lowest first, and the birefringence is their spread.", "Tensors have x along a and y in the plane of a and b, and a Born tensor is that of the atom at its site's listed position, with a row for each direction of the field.", "The structure's stability wasn't tested in HSE06.", "The values leave out spin–orbit coupling.", "The remaining notes are on the crystal's structure and ground state.", "The gap in r²SCAN+rVV10 is typically 20 to 30% too narrow, by our tests.", "With spin–orbit coupling a gap in r²SCAN+rVV10 is usually too narrow, so it needn't be nearer the real one than the gap without."], "caution": "Some of these results are doubtful; see the notes after them.", "structure": {"cell": {"a": 6.289, "c": 12.42}, "sites": [["Mg", "4a", 0, 0, 0], ["Zn", "4b", 0, 0, 0.5], ["Te", "8d", 0.2686, 0.25, 0.125]], "relaxed_in": "r²SCAN+rVV10", "starting_structure": "a calculated one from the Alexandria database"}, "values": {"electronic_permittivity": 6.03, "refractive_index": 2.46, "principal_refractive_indices": [2.453, 2.453, 2.463], "birefringence": 0.011, "reflectance_below_the_gap": 0.178, "electronic_polarisability_Å3_per_formula_unit": 18.4, "electronic_permittivity_tensor": [[6.02, 0, 0], [0, 6.02, 0], [0, 0, 6.07]], "born_charges_e": [{"site": "Mg", "mean": 1.93, "tensor": [[2.0, 0.12, 0], [-0.12, 2.0, 0], [0, 0, 1.79]]}, {"site": "Zn", "mean": 2.04, "tensor": [[1.98, -0.12, 0], [0.12, 1.98, 0], [0, 0, 2.15]]}, {"site": "Te", "mean": -1.98, "tensor": [[-1.99, 0, 0], [0, -2.0, 0.14], [0, 0.09, -1.97]]}]}, "ground_state": {"method": "r²SCAN+rVV10", "program": "dft", "energy_above_hull_meV_per_atom": 16, "magnetic_order": "none"}, "notes_on_the_results": {"notes": ["The field's k-mesh was a little too coarse. So HSE06's response is corrected by two thirds of the change that r²SCAN shows from that mesh to a converged one, since HSE06's electronic permittivity changed by about that share in our tests. Uncorrected, the mean electronic permittivity is 5.98."]}, "run_times": {"this_property": ["HSE06 single point (8 atoms, 16 k-points): 11 s on 16 vCPUs (AMD EPYC).", "HSE06 DFPT permittivity and Born charges with their ground state (8 atoms, 16 k-points): 5.8 min on 16 vCPUs (AMD EPYC).", "HSE06 DFPT permittivity and Born charges with their ground state (8 atoms, 75 k-points): 12 min on 32 vCPUs (AMD EPYC).", "r²SCAN DFPT permittivity and Born charges with their ground state (8 atoms, 16 k-points): 67 s on 4 vCPUs (AMD EPYC).", "r²SCAN DFPT permittivity and Born charges with their ground state (8 atoms, 75 k-points): 78 s on 16 vCPUs (AMD EPYC).", "r²SCAN DFPT permittivity and Born charges with their ground state (8 atoms, 75 k-points, 75-point k-mesh for the density and further k-points of its own for the field's response): 21 s on 16 vCPUs (AMD EPYC).", "Together these used 8.6 vCPU-hours."]}}